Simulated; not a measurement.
{"formula": "TlSnS3", "space_group": "P-1", "property": "Bader charges", "method": {"name": "r²SCAN+rVV10, with Bader's analysis of the density", "program": "our DFT code", "known_error": "In our tests on over 100 crystals, our DFT code's and VASP's mean charges of an element differed by 0.01 e in the median, and by about 0.3 e at most, in perchlorates, where our DFT code's match a calculation with all the electrons."}, "notes": ["Sites are numbered by element in the order of the structure's list, and are given only where an element's atoms differ by 0.05 e or more.", "A Bader charge is not an oxidation state: in a salt it's usually smaller, and in an alloy it also counts how the atoms share the space.", "Our own script averages the atoms' charges, and gives any maximum of the density on a bond between two like atoms of a non-metal or metalloid to those atoms.", "The values leave out spin–orbit coupling.", "The remaining notes are on the crystal's structure and ground state.", "The gap in r²SCAN+rVV10 is typically 20 to 30% too narrow, by our tests."], "structure": {"cell": {"a": 6.608, "b": 6.258, "c": 7.993, "alpha": 115.37, "beta": 95.74, "gamma": 113.25}, "sites": [["Tl", "2i", 0.101, 0.1679, 0.3563], ["Sn", "2i", 0.3065, 0.613, 0.0809], ["S", "2i", 0.0304, 0.4775, 0.7807], ["S", "2i", 0.3513, 0.231, 0.0454], ["S", "2i", 0.4304, -0.0421, 0.6006]], "relaxed_in": "r²SCAN+rVV10", "starting_structure": "a calculated one, made by putting other elements into a structure from the Materials Project or the Crystallography Open Database and relaxing it with the learned potential PET-OMat"}, "values": {"mean_charges_e": {"Tl": 0.66, "Sn": 1.63, "S": -0.76}, "charges_of_unlike_sites_e": {"S1": -0.91, "S2": -0.92, "S3": -0.46}, "mean_basin_volumes_Å3": {"Tl": 30.5, "Sn": 16.2, "S": 27.7}}, "ground_state": {"method": "r²SCAN+rVV10", "program": "our DFT code", "energy_above_hull_meV_per_atom": 30, "magnetic_order": "none"}, "run_times": {"this_property": ["Our DFT code, r²SCAN+rVV10 single point with Bader charges (10 atoms, 180 k-points): 18 s on 16 vCPUs (Intel Xeon)."]}}